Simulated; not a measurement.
{"material": "amorphous Mg₀.₇Y₀.₃O₀.₈₄N₀.₂₁ on 4H-SiC", "family": "amorphous insulators on GaN and silicon carbide", "design": {"channel": "4H-SiC", "host": "Mg", "guest": "Y", "share": 0.3, "nitrogen": 0.2}, "what": "one cell of amorphous Mg₀.₇Y₀.₃O₀.₈₄N₀.₂₁", "formula": "Mg42Y18N12O51", "method": "Quenched from the melt with the learned potential PET-MAD, which also gave the vibrations, and relaxed with its cell in r²SCAN (our DFT code). The gap with vibrations is from one snapshot, so its difference from the gap at rest is noisy. A gap is at Γ. It passes over one filled level for every 20 anions, and up to as many empty ones that are spread over fewer than ten atoms. The optical permittivity is from r²SCAN in VASP.", "check_against_measurements": {"summary": "Barriers for holes were compared with 18 photoemission values from three groups, mostly of simple oxides on GaN. A change of insulator within one group's values was 0.63 eV off, against 1.03 eV for predicting no change, but among the metal oxides alone it was hardly better than predicting no change. Barriers for electrons failed the same check (1.6 eV off, no better than no change), and oxynitrides, the interface's own dipole and the other properties are unchecked.", "properties": {"barrier for holes": {"bar": "missed, with an error in a change of 0.63 eV, where 0.5 was allowed and predicting no change gives 1.03", "least_change_taken_as_resolved": "0.65 eV"}}, "failed": {"barrier for electrons": "an error in a change of 1.63 eV, against a bar of 0.50 and 1.60 for predicting no change"}}, "known_limit": "Against 12 measured cases on GaN and SiC, ten of this method's conduction edges were within about 0.8 eV, as often high as low. MgO's was about 3 eV too low, and that of an oxide of Al and Ti 1.5 eV too high. So a change in the barrier for electrons between insulators was no better than predicting none.", "caveats": ["By our own rule, a cell is partly crystallised if its cations' strongest Bragg peak is over half a perfect crystal's. Glassy ones have 0.15 to 0.4 of it, and some lie between.", "The hybrid's gaps of these glasses can miss those of real films by about 2 eV either way. Silica's is 9.9 eV against a measured 8.9 (Afanas'ev and Stesmans, 2000), and MgO's barriers on GaN are 2.3 eV for holes and 0.1 for electrons, against a measured 1.2 and 2.8 (Supardan and colleagues, 2019)."], "quench_ps": 13.8, "partly_crystallised": false, "density_g_cm3": 3.737, "optical_permittivity_zz": 3.797, "gap_ev": {"r2scan": 2.487, "hse06": 3.213, "dielectric_dependent_pbe0": 4.029, "dielectric_dependent_pbe0_with_vibrations": 3.736}, "cations": {"Mg": {"anions_around": 4.31, "median_bond_angstrom": 2.035}, "Y": {"anions_around": 6.056, "median_bond_angstrom": 2.319}}, "largest_force_left_ev_angstrom": 0.048, "structure_from_learned_potential": {"lattice_angstrom": [[11.711, 0.0, 0.0], [0.0, 11.711, 0.0], [0.0, 0.0, 11.711]], "sites_fractional": [["Mg", 0.8133, 0.0419, 0.9654], ["O", 0.1108, 0.892, 0.9652], ["Y", 0.5912, 0.227, 0.1221], ["O", 0.342, 0.1524, 0.829], ["Mg", 0.2077, 0.4741, 0.8933], ["Mg", 0.8458, 0.3124, 0.5791], ["O", 0.7647, 0.2739, 0.1499], ["Y", 0.0837, 0.2436, 0.4823], ["Mg", 0.9881, 0.4213, 0.3004], ["Mg", 0.1763, 0.3517, 0.1447], ["Mg", 0.3606, 0.8415, 0.2697], ["O", 0.7627, 0.49, 0.2366], ["O", 0.8302, 0.139, 0.5956], ["O", 0.6308, 0.9254, 0.645], ["Y", 0.2492, 0.9738, 0.8547], ["Mg", 0.5021, 0.9273, 0.5316], ["Mg", 0.1982, 0.6272, 0.2592], ["O", 0.5619, 0.5983, 0.319], ["Mg", 0.6027, 0.5178, 0.1799], ["Mg", 0.3959, 0.1166, 0.6677], ["N", 0.1917, 0.6042, 0.0208], ["Mg", 0.4027, 0.5142, 0.7282], ["O", 0.89, 0.6267, 0.0734], ["O", 0.0039, 0.2952, 0.6442], ["O", 0.4822, 0.8384, 0.3893], ["Y", 0.9597, 0.1356, 0.7542], ["O", 0.2845, 0.0334, 0.0324], ["Y", 0.9473, 0.2027, 0.1765], ["O", 0.5925, 0.6605, 0.072], ["O", 0.2704, 0.3508, 0.0005], ["Y", 0.1147, 0.9735, 0.1242], ["O", 0.8525, 0.2145, 0.906], ["O", 0.3654, 0.9558, 0.6289], ["Mg", 0.6667, 0.0909, 0.6017], ["O", 0.7085, 0.4673, 0.9151], ["O", 0.1069, 0.0159, 0.726], ["O", 0.8972, 0.9679, 0.3753], ["N", 0.5158, 0.2013, 0.5808], ["O", 0.012, 0.8353, 0.2195], ["Mg", 0.2212, 0.253, 0.7633], ["Mg", 0.7582, 0.7265, 0.0807], ["O", 0.4101, 0.6919, 0.6249], ["N", 0.6598, 0.0316, 0.4256], ["Mg", 0.0805, 0.4419, 0.6792], ["Mg", 0.7579, 0.3386, 0.3236], ["Mg", 0.4882, 0.1057, 0.8966], ["Y", 0.7515, 0.8365, 0.7645], ["Mg", 0.9211, 0.6963, 0.2477], ["Mg", 0.8586, 0.9176, 0.2161], ["Mg", 0.8325, 0.1102, 0.4284], ["O", 0.8073, 0.6399, 0.7414], ["O", 0.7633, 0.4312, 0.4814], ["Y", 0.7347, 0.5955, 0.3932], ["O", 0.4223, 0.5226, 0.9028], ["O", 0.0297, 0.4641, 0.8491], ["Mg", 0.4261, 0.826, 0.7471], ["O", 0.449, 0.9434, 0.8657], ["O", 0.0402, 0.5798, 0.2644], ["Mg", 0.5641, 0.9702, 0.2942], ["Mg", 0.9591, 0.6065, 0.8032], ["O", 0.8879, 0.9743, 0.8196], ["N", 0.2523, 0.4264, 0.7168], ["O", 0.2657, 0.7877, 0.797], ["O", 0.6843, 0.7015, 0.5367], ["Mg", 0.5717, 0.7445, 0.2347], ["Mg", 0.5784, 0.5877, 0.91], ["O", 0.1301, 0.0622, 0.445], ["Mg", 0.2368, 0.4577, 0.4169], ["Mg", 0.9453, 0.8578, 0.9368], ["N", 0.493, 0.3998, 0.1269], ["O", 0.5688, 0.5122, 0.699], ["O", 0.8724, 0.8453, 0.6147], ["Y", 0.5902, 0.3791, 0.5566], ["Y", 0.8191, 0.4457, 0.0671], ["O", 0.2618, 0.2845, 0.4017], ["Mg", 0.0117, 0.8801, 0.7014], ["O", 0.0341, 0.6002, 0.6294], ["Mg", 0.5489, 0.1628, 0.4101], ["Mg", 0.4385, 0.3628, 0.9593], ["N", 0.9989, 0.3828, 0.1075], ["Y", 0.4185, 0.6407, 0.4331], ["Y", 0.3611, 0.5591, 0.0888], ["Y", 0.5686, 0.8607, 0.9843], ["O", 0.7339, 0.3413, 0.6994], ["Mg", 0.1596, 0.7383, 0.9186], ["O", 0.5984, 0.3113, 0.3561], ["Mg", 0.8797, 0.6805, 0.5956], ["Mg", 0.3399, 0.3134, 0.562], ["O", 0.0759, 0.4303, 0.4469], ["Mg", 0.7078, 0.2985, 0.8583], ["N", 0.7598, 0.8609, 0.9686], ["Mg", 0.2037, 0.0091, 0.5897], ["O", 0.1041, 0.205, 0.8763], ["O", 0.9188, 0.0283, 0.101], ["O", 0.0165, 0.7558, 0.8206], ["O", 0.3534, 0.6826, 0.2398], ["Mg", 0.2238, 0.1877, 0.9986], ["Y", 0.2611, 0.1177, 0.312], ["O", 0.1259, 0.8453, 0.5678], ["Mg", 0.7281, 0.4968, 0.7505], ["O", 0.2251, 0.9297, 0.2769], ["O", 0.5617, 0.2532, 0.9261], ["O", 0.2471, 0.1821, 0.6123], ["N", 0.4546, 0.1274, 0.2596], ["Mg", 0.0419, 0.5583, 0.0861], ["O", 0.5726, 0.0535, 0.0354], ["O", 0.263, 0.4647, 0.242], ["N", 0.1454, 0.1726, 0.1697], ["Mg", 0.5786, 0.671, 0.6586], ["O", 0.5743, 0.74, 0.8164], ["O", 0.2164, 0.6347, 0.4391], ["Mg", 0.0002, 0.3205, 0.9319], ["Y", 0.2085, 0.7001, 0.6374], ["Y", 0.0658, 0.8941, 0.3958], ["O", 0.9069, 0.6821, 0.4272], ["Mg", 0.4241, 0.0278, 0.1173], ["Y", 0.4239, 0.3581, 0.3037], ["Y", 0.7581, 0.8662, 0.4627], ["Mg", 0.047, 0.5937, 0.4534], ["N", 0.7477, 0.7808, 0.2576], ["O", 0.4887, 0.8793, 0.1642], ["N", 0.4131, 0.4531, 0.4785], ["N", 0.9153, 0.2561, 0.3624]]}, "structure_after_r2scan": {"lattice_angstrom": [[11.528, -0.044, -0.122], [-0.044, 11.918, 0.121], [-0.122, 0.121, 11.661]], "sites_fractional": [["Mg", 0.8093, 0.0414, 0.967], ["O", 0.1106, 0.8885, 0.9677], ["Y", 0.5893, 0.2281, 0.126], ["O", 0.342, 0.1477, 0.8263], ["Mg", 0.2117, 0.472, 0.887], ["Mg", 0.849, 0.3091, 0.5788], ["O", 0.7643, 0.2793, 0.1546], ["Y", 0.0893, 0.2431, 0.4843], ["Mg", 0.9917, 0.4221, 0.3014], ["Mg", 0.1794, 0.3522, 0.1448], ["Mg", 0.3534, 0.8417, 0.2647], ["O", 0.7679, 0.4923, 0.2416], ["O", 0.8267, 0.1393, 0.597], ["O", 0.6187, 0.9244, 0.6604], ["Y", 0.2493, 0.9743, 0.8562], ["Mg", 0.5016, 0.9232, 0.5302], ["Mg", 0.2057, 0.625, 0.2665], ["O", 0.558, 0.5892, 0.3123], ["Mg", 0.6066, 0.5192, 0.1753], ["Mg", 0.3957, 0.1109, 0.6668], ["N", 0.191, 0.6018, 0.0096], ["Mg", 0.4025, 0.5132, 0.7191], ["O", 0.89, 0.6269, 0.0757], ["O", 0.009, 0.2916, 0.6448], ["O", 0.4732, 0.8393, 0.3875], ["Y", 0.957, 0.1376, 0.7581], ["O", 0.2809, 0.0369, 0.0327], ["Y", 0.9456, 0.2041, 0.1802], ["O", 0.5879, 0.659, 0.0688], ["O", 0.2698, 0.3505, 0.9999], ["Y", 0.1106, 0.9778, 0.1216], ["O", 0.8509, 0.211, 0.9098], ["O", 0.3627, 0.9542, 0.624], ["Mg", 0.6643, 0.0826, 0.6056], ["O", 0.7118, 0.467, 0.9156], ["O", 0.1051, 0.0188, 0.7259], ["O", 0.8898, 0.9689, 0.3678], ["N", 0.5178, 0.1989, 0.5847], ["O", 0.008, 0.8362, 0.2173], ["Mg", 0.2191, 0.2484, 0.76], ["Mg", 0.7561, 0.7235, 0.0817], ["O", 0.4101, 0.6887, 0.632], ["N", 0.6516, 0.0225, 0.4327], ["Mg", 0.0834, 0.4401, 0.6745], ["Mg", 0.7605, 0.341, 0.3271], ["Mg", 0.4927, 0.1074, 0.8944], ["Y", 0.7507, 0.8358, 0.7664], ["Mg", 0.9212, 0.6956, 0.2473], ["Mg", 0.8529, 0.9144, 0.208], ["Mg", 0.8308, 0.1067, 0.4309], ["O", 0.8062, 0.6384, 0.7289], ["O", 0.766, 0.4311, 0.4839], ["Y", 0.7326, 0.593, 0.397], ["O", 0.4194, 0.5221, 0.8988], ["O", 0.0272, 0.4602, 0.8421], ["Mg", 0.4323, 0.8308, 0.747], ["O", 0.4493, 0.945, 0.8677], ["O", 0.043, 0.5819, 0.2677], ["Mg", 0.5554, 0.9697, 0.2956], ["Mg", 0.9615, 0.605, 0.8035], ["O", 0.8848, 0.975, 0.8184], ["N", 0.2562, 0.4161, 0.7134], ["O", 0.2653, 0.793, 0.7958], ["O", 0.6436, 0.7023, 0.5152], ["Mg", 0.5614, 0.7397, 0.2308], ["Mg", 0.5779, 0.5861, 0.9056], ["O", 0.1269, 0.0648, 0.4411], ["Mg", 0.2442, 0.4595, 0.4255], ["Mg", 0.9441, 0.8566, 0.9365], ["N", 0.4959, 0.4001, 0.1269], ["O", 0.5728, 0.5111, 0.7031], ["O", 0.8639, 0.8463, 0.6102], ["Y", 0.5947, 0.3745, 0.5632], ["Y", 0.8206, 0.4468, 0.0712], ["O", 0.2696, 0.2865, 0.401], ["Mg", 0.0059, 0.888, 0.7], ["O", 0.0449, 0.602, 0.6308], ["Mg", 0.5467, 0.1595, 0.413], ["Mg", 0.4389, 0.3659, 0.9586], ["N", 0.0013, 0.3857, 0.1099], ["Y", 0.4339, 0.6442, 0.4413], ["Y", 0.3613, 0.5614, 0.085], ["Y", 0.57, 0.8621, 0.9865], ["O", 0.7408, 0.3407, 0.703], ["Mg", 0.1581, 0.74, 0.9149], ["O", 0.6018, 0.3055, 0.3629], ["Mg", 0.9006, 0.6897, 0.5992], ["Mg", 0.346, 0.3098, 0.5661], ["O", 0.0803, 0.4313, 0.4515], ["Mg", 0.7079, 0.2982, 0.8618], ["N", 0.7635, 0.8603, 0.974], ["Mg", 0.1994, 0.0104, 0.5883], ["O", 0.1022, 0.2055, 0.8774], ["O", 0.9158, 0.0342, 0.1043], ["O", 0.0066, 0.7581, 0.8168], ["O", 0.3568, 0.6863, 0.2325], ["Mg", 0.2238, 0.1898, 0.9997], ["Y", 0.2635, 0.1209, 0.3104], ["O", 0.1178, 0.8495, 0.5665], ["Mg", 0.7348, 0.4937, 0.7508], ["O", 0.2222, 0.9358, 0.2761], ["O", 0.5593, 0.2553, 0.9288], ["O", 0.2466, 0.1794, 0.6094], ["N", 0.4569, 0.1233, 0.2567], ["Mg", 0.0455, 0.5596, 0.0887], ["O", 0.5801, 0.0546, 0.0347], ["O", 0.2651, 0.4678, 0.2434], ["N", 0.1452, 0.1768, 0.1691], ["Mg", 0.5826, 0.6679, 0.6639], ["O", 0.5781, 0.7391, 0.8189], ["O", 0.2236, 0.6363, 0.4412], ["Mg", 0.0006, 0.3212, 0.9324], ["Y", 0.213, 0.7099, 0.6339], ["Y", 0.063, 0.9002, 0.3917], ["O", 0.9059, 0.6806, 0.431], ["Mg", 0.426, 0.0283, 0.1129], ["Y", 0.4309, 0.3694, 0.308], ["Y", 0.7517, 0.8583, 0.4505], ["Mg", 0.0511, 0.5925, 0.4523], ["N", 0.7429, 0.7769, 0.2565], ["O", 0.4852, 0.8804, 0.1612], ["N", 0.4204, 0.4556, 0.487], ["N", 0.9163, 0.2556, 0.3664]]}, "run_times": ["r²SCAN and HSE06 on the channel's crystal in our DFT code (8 atoms): 8 s on 16 vCPUs (Intel Xeon).", "melt, quench and vibrations of the glass with PET-MAD, 6 runs (123 atoms): 876 to 2,279 s each on 4 vCPUs (AMD EPYC, Intel Xeon).", "r²SCAN relaxation of the glass in our DFT code, 6 runs (123 atoms): 94 to 448 s each on 16 vCPUs (AMD EPYC, Intel Xeon).", "levels of the glass in our DFT code, once with HSE06 and twice with dielectric-dependent PBE0, 6 runs (123 atoms): 321 to 802 s each on 16 vCPUs (AMD EPYC, Intel Xeon).", "melt and quench of the insulator on the channel with PET-MAD, 10 runs (295 atoms): 813 to 1,459 s each on 16 vCPUs (AMD EPYC, Intel Xeon).", "r²SCAN relaxation of the stack in our DFT code, 10 runs (391 atoms): 237 to 589 s each on 16 vCPUs (AMD EPYC, Intel Xeon)."]}